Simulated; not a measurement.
{"reaction": "Mo(CO)5(NCMe) → Mo(CO)5 + MeCN", "what": "Loss of NCMe from (acetonitrile)pentacarbonylmolybdenum as a neutral molecule, in the gas", "ligands": {"CO": "carbonyl", "NCMe": "acetonitrile"}, "about": "Each species is calculated as one uncharged molecule in vacuum, in its lowest form found, whatever its form in a real solid, liquid or vapour. Molecules are chosen to fill series, and some have never been made.", "series": ["Loss of NCMe from M(CO)5(NCMe) as a neutral molecule, in the gas", "Loss of L from Mo(CO)5L as a neutral molecule, in the gas"], "method": {"program": "The DFT code, in Gaussian basis sets, with all electrons and scalar relativity (X2C).", "structures": "Shapes, conformers and spins were searched with the learned potential OrbMol-v2. The lowest few of each spin were then relaxed in PBE0-D3(BJ), which also gave the harmonic vibrations. That used x2c-TZVPPall on C and H, and the energies' basis on other atoms.", "energies": "Single points on those structures, each with a search for lower electronic states, in x2c-TZVPPall (quadruple zeta from K on) with added diffuse functions, and with no counterpoise correction. Open shells are unrestricted, and so is a singlet where that lowers it. Each species has the spin that is lowest in ωB97M-V, which is the main method. ωB97M(2) is a double hybrid. Its second-order term can fail badly for a partly filled d shell, above all in the first row.", "CCSD(T)": "On restricted Hartree–Fock orbitals, in x2c-TZVPPall, plus MP2's change on going to x2c-QZVPPall with added diffuse functions. Hf to Hg instead have cc-pwCVTZ-PP and cc-pwCVQZ-PP, with core potentials. The valence is correlated, with any shells just under it, and the rest is frozen. It isn't extrapolated to a complete basis.", "thermal_terms": "An ideal gas at 1 bar, of rigid rotors with PBE0-D3(BJ)'s unscaled harmonic vibrations. The entropy of modes under about 100 cm⁻¹ is damped by Grimme's formula. Only one conformer counts, so entropies and free energies of floppy molecules are rough. All the methods share these terms, and the spin–orbit shift.", "charges_and_bond_orders": "Intrinsic charges and spin populations come from the DFT code's own form of intrinsic atomic orbitals, and bond orders are Wiberg–Mayer indices in similar orbitals.", "spin_orbit_coupling": "Its shift is that of self-consistent two-component PBE0, in a triple-zeta basis with spin–orbit core potentials on heavy atoms. A light degenerate radical has its first-order lowering instead, and a free F, Cl or Br atom has its hydride's shift plus that lowering (an atom's from the DFT code's built-in PBE atom)."}, "check_against_measurements": "On 25 measured binding enthalpies of neutral ligands (mostly CO on transition metals, and amines and ethers on group 13), ωB97M-V is off by a mean of 13 kJ/mol (12%), and misses the marks that were set beforehand. Its changes between like molecules are 52% off, and 23 of the 27 clear ones have the right sign. The other methods' mean errors are PBE0-D3(BJ) 14% (a miss), r²SCAN-D4 17% (a miss), ωB97M(2) 27% (a miss), CCSD(T) 9.9% on 18. CCSD(T)'s leaves out 2 cases with a free Cu atom or opposed spins, withheld by a rule made after this check showed that such values can be far off.", "check_of_the_search": "Of 139 random reactions that were searched again, with 2.5 times the effort and other random starts, 0 of 263 species and 2 of 32 saddles came out over 4 kJ/mol lower. The largest fall in a barrier was 41 kJ/mol (13%). The reaction enthalpies moved by a mean of 0.1 kJ/mol (0.04%). That leaves out 1 whose repeat hadn't ended.", "products_less_reactants": {"enthalpy_at_298_K_kJ_per_mol": {"ωB97M-V": 117.8, "PBE0-D3(BJ)": 127.1, "r²SCAN-D4": 128.5, "ωB97M(2)": 130.0, "CCSD(T)": 125.9}, "agreement": "The 5 values agree on its sign. They span 12 kJ/mol, or 10% of ωB97M-V's.", "its_parts_kJ_per_mol": {"ωB97M-V electronic energy": 123.7, "spin–orbit shift": -0.1, "PBE0-D3(BJ) zero-point energy": -4.7, "heating to 298 K": -1.1}, "PBE0-D3(BJ)_entropy_at_298_K_J_per_mol_K": 144, "ωB97M-V_Gibbs_energy_at_1_bar_kJ_per_mol": {"298 K": 75, "500 K": 43, "700 K": 11}, "D3(BJ)_dispersion's_part_of_PBE0's_value_kJ_per_mol": 12.1}, "the_broken_bond_in_PBE0-D3(BJ)": {"ligand": "NCMe", "distances_Å": {"Mo–N": 2.179}, "bond_order": 0.38, "relaxed_force_constant_N_per_m": 124, "ligand's_intrinsic_charge_e": 0.11, "ligand's_Bader_charge_e": -0.03, "electronic_energy_to_part_the_unrelaxed_fragments_kJ_per_mol": 136, "their_relaxation_afterwards_kJ_per_mol": {"the rest": -3, "the ligand": 0}}, "ceilings_on_the_rate": {"method": "A rough ceiling, as no path was searched: the equilibrium constant, times the rate at which the two products would rejoin if every collision of hard spheres 5 Å across did so, and at most kT/h. A barrier to rejoining, a change of spin or the need to line up makes the real rate lower, perhaps by powers of ten. It's the forward rate alone, in the high-pressure limit, so a small molecule at a reactor's pressure can be far slower, and a surface far faster. The rates aren't checked against measurements, and an error of 10 kJ/mol changes one 8-fold at 300 °C. The methods share their entropies, whose error can be tenfold too, and isn't in the spread.", "200 °C": {"log10_of_the_rate_per_s": {"ωB97M-V": 4.6, "PBE0-D3(BJ)": 3.6, "r²SCAN-D4": 3.4, "ωB97M(2)": 3.3, "CCSD(T)": 3.7}, "spread_across_methods_in_powers_of_ten": 1.3, "in_ωB97M-V": {"set_by": "the products' parting", "ΔH_kJ_per_mol": 115, "log10_of_the_prefactor_of_exp(−ΔH/RT)_per_s": 17.3}}, "300 °C": {"log10_of_the_rate_per_s": {"ωB97M-V": 6.9, "PBE0-D3(BJ)": 6.1, "r²SCAN-D4": 5.9, "ωB97M(2)": 5.8, "CCSD(T)": 6.2}, "spread_across_methods_in_powers_of_ten": 1.1, "in_ωB97M-V": {"set_by": "the products' parting", "ΔH_kJ_per_mol": 114, "log10_of_the_prefactor_of_exp(−ΔH/RT)_per_s": 17.3}}, "400 °C": {"log10_of_the_rate_per_s": {"ωB97M-V": 8.5, "PBE0-D3(BJ)": 7.8, "r²SCAN-D4": 7.7, "ωB97M(2)": 7.6, "CCSD(T)": 7.9}, "spread_across_methods_in_powers_of_ten": 0.9, "in_ωB97M-V": {"set_by": "the products' parting", "ΔH_kJ_per_mol": 112, "log10_of_the_prefactor_of_exp(−ΔH/RT)_per_s": 17.2}}}, "species": [{"species": "Mo(CO)5(NCMe)", "name": "(acetonitrile)pentacarbonylmolybdenum", "formula": "C7H3MoNO5", "spin": "singlet", "spins_tried": ["singlet", "triplet", "quintet"], "starts_relaxed": {"by the learned potential": 44, "by DFT, until clearly higher": 3}, "in_PBE0-D3(BJ)": {"bonds_to_the_centre": [{"ligand": "CO", "count": 4, "distances_Å": {"Mo–C": 2.043}, "bond_order": 0.82, "relaxed_force_constant_N_per_m": 203, "ligand's_intrinsic_charge_e": -0.07}, {"ligand": "CO", "count": 1, "distances_Å": {"Mo–C": 1.979}, "bond_order": 1.01, "relaxed_force_constant_N_per_m": 276, "ligand's_intrinsic_charge_e": -0.09}, {"ligand": "NCMe", "count": 1, "distances_Å": {"Mo–N": 2.179}, "bond_order": 0.38, "relaxed_force_constant_N_per_m": 124, "ligand's_intrinsic_charge_e": 0.11}], "angles_degrees": {"C–Mo–C": [89, 90, 177], "C–Mo–N": [91, 180]}, "centre's_charge_e": {"intrinsic": 0.26, "Bader": 1.37}, "dipole_moment_D": 8.12, "highest_filled_level_eV": -6.18, "orbital_gap_eV": 4.69, "zero_point_energy_kJ_per_mol": 232.9, "entropy_at_298_K_J_per_mol_K": 539, "strongest_harmonic_infrared_bands_[cm⁻¹,km/mol]": [[395, 95], [625, 150], [2048, 1127], [2063, 4603], [2177, 172]], "atoms_Å": "Mo 0.000 0.000 0.000; C 0.849 1.355 -1.272; O 1.328 2.140 -1.945; C 1.845 -0.784 0.395; O 2.879 -1.189 0.651; C -1.832 0.845 -0.325; O -2.845 1.346 -0.470; C 0.279 1.284 1.480; O 0.440 2.028 2.337; C -0.836 -1.294 1.342; O -1.295 -1.983 2.125; C -0.672 -3.095 -3.567; C -0.468 -2.158 -2.487; N -0.307 -1.414 -1.630; H -1.522 -2.784 -4.175; H 0.218 -3.136 -4.197; H -0.868 -4.089 -3.165"}}, {"species": "Mo(CO)5", "name": "pentacarbonylmolybdenum", "formula": "C5MoO5", "spin": "singlet", "spins_tried": ["singlet", "triplet", "quintet"], "starts_relaxed": {"by the learned potential": 42, "by DFT, until clearly higher": 4}, "in_PBE0-D3(BJ)": {"bonds_to_the_centre": [{"ligand": "CO", "count": 4, "distances_Å": {"Mo–C": 2.046}, "bond_order": 0.82, "relaxed_force_constant_N_per_m": 198, "ligand's_intrinsic_charge_e": -0.05}, {"ligand": "CO", "count": 1, "distances_Å": {"Mo–C": 1.924}, "bond_order": 1.24, "relaxed_force_constant_N_per_m": 331, "ligand's_intrinsic_charge_e": -0.04}], "angles_degrees": {"C–Mo–C": [88, 90, 177]}, "centre's_charge_e": {"intrinsic": 0.24, "Bader": 1.26}, "dipole_moment_D": 2.69, "highest_filled_level_eV": -7.0, "orbital_gap_eV": 3.77, "zero_point_energy_kJ_per_mol": 109.0, "entropy_at_298_K_J_per_mol_K": 441, "strongest_harmonic_infrared_bands_[cm⁻¹,km/mol]": [[390, 134], [609, 67], [637, 66], [2043, 948], [2081, 4539]], "atoms_Å": "Mo 0.000 0.000 0.000; C 1.717 0.763 -0.808; O 2.634 1.202 -1.319; C -0.893 0.400 -1.657; O -1.426 0.639 -2.645; C -1.771 -0.740 0.709; O -2.786 -1.134 1.038; C -0.516 1.865 0.662; O -0.837 2.914 0.965; C 0.463 -1.842 -0.761; O 0.684 -2.846 -1.246"}}, {"species": "MeCN", "name": "acetonitrile", "formula": "C2H3N", "smiles": "CC#N", "spin": "singlet"}], "run_times": ["search over shapes, conformers and spins, with the learned potential OrbMol-v2, 3 runs (6 to 17 atoms): 12 to 100 s each on 4 vCPUs (AMD EPYC, Intel Xeon).", "PBE0-D3(BJ) relaxations and vibrations, in the DFT code, 2 runs (11 to 17 atoms): 749 to 1,122 s each on 8 vCPUs (AMD EPYC).", "single points in four functionals, with PBE0's charges and bond orders, in the DFT code, 2 runs (11 to 17 atoms): 157 to 253 s each on 8 vCPUs (AMD EPYC).", "PBE0-D3(BJ) relaxations and vibrations, in the DFT code (6 atoms): 22 s on 4 vCPUs (AMD EPYC).", "single points in four functionals, with PBE0's charges and bond orders, in the DFT code (6 atoms): 14 s on 4 vCPUs (AMD EPYC).", "PBE0 single points without and with spin–orbit coupling, in the DFT code (17 atoms): 24 s on 8 vCPUs (AMD EPYC).", "CCSD(T) in a triple-zeta basis, and MP2 in a quadruple-zeta one, in the DFT code (17 atoms): 31 s on one H200.", "PBE0 single points without and with spin–orbit coupling, in the DFT code, 2 runs (6 to 11 atoms): 4 to 14 s each on 4 vCPUs (AMD EPYC).", "CCSD(T) in a triple-zeta basis, and MP2 in a quadruple-zeta one, in the DFT code (11 atoms): 331 s on 16 vCPUs (AMD EPYC).", "CCSD(T) in a triple-zeta basis, and MP2 in a quadruple-zeta one, in the DFT code (6 atoms): 6 s on 4 vCPUs (AMD EPYC).", "PBE0-D3(BJ) single points of the two unrelaxed fragments, in the DFT code (11 atoms): 15 s on 8 vCPUs (AMD EPYC)."]}